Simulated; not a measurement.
{"formula": "Ca2MnAlO6", "space_group": "P2_1/c", "property": "magnetic ground state among collinear orders", "method": {"name": "r²SCAN+U (U = 1.7 eV on Mn)", "program": "dft", "known_error": "On oxides and halides with a U in our tests, it told rightly whether a magnet has a net moment or is an antiferromagnet in 158 of 184, missed measured ordered moments by 0.3 μB on average, and gave an order to 10 of 11 that really have none. Its competing phases and elements may have used any of our builds. Put on one zero, their energies agreed within 0.13 meV per atom in nine of ten, but about one magnetic run in fifty ended in another state."}, "notes": ["The moments are spins alone, and a site's is that within a sphere whose radius is about 0.4 of its atom's shortest bond.", "A label such as O1 counts that element's sites, in the structure's order."], "caution": "Some of these results are doubtful; see the notes after them.", "structure": {"cell": {"a": 5.263, "b": 5.261, "c": 9.117, "beta": 125.25}, "sites": [["Ca", "4e", 0.2528, 0.017, 0.7501], ["Mn", "2a", 0, 0, 0], ["Al", "2d", 0.5, 0, 0.5], ["O", "4e", 0.2045, 0.0053, 0.25], ["O", "4e", 0.2488, 0.7259, 0.0233], ["O", "4e", 0.2977, 0.226, 0.0234]], "relaxed_in": "r²SCAN+U (U = 1.7 eV on Mn)", "starting_structure": "a calculated one from the Alexandria database"}, "values": {"magnetic_order": "ferromagnetic", "kind_of_order_is_decided_in_this_method": true, "net_moment_μB_per_formula_unit": 4.0, "magnetisation_T": 0.45, "site_moments_μB": {"Mn": 2.46, "O1": 0.18, "O2": 0.18, "O3": 0.18}, "spin_polarisation_at_fermi_level_percent": -100, "whole_band_gap_of_the_insulating_spin_eV": 2.68, "list_of_orders": [{"order": "parallel spins", "energy_meV_per_magnetic_atom": 0}, {"order": "spins opposed in 1/3 of the Mn–Mn pairs at 5.26 Å and 1/3 at 7.44 Å", "energy_meV_per_magnetic_atom": 22}, {"order": "spins opposed in 1/4 of the Mn–Mn pairs at 5.26 Å and half at 7.44 Å", "energy_meV_per_magnetic_atom": 26}, {"order": "spins opposed in half of the Mn–Mn pairs at 5.26 Å and 2/3 at 7.44 Å", "energy_meV_per_magnetic_atom": 37}]}, "ground_state": {"method": "r²SCAN+U", "program": "dft", "energy_above_hull_meV_per_atom": 60}, "notes_on_the_results": {"notes": ["By their coarse meshes of k-points, the list's energies can be several meV off.", "The polarisation is averaged over about 0.1 eV, and is negative since it favours the minority spin.", "This is the lowest state found from 17 collinear starts. The list's distances and energies, per Mn, are from rougher runs with fewer k-points, on the structure relaxed from parallel spins. With the full k-points, and relaxed only where that promised a gain, the best other state of short period (spins opposed in 2/3 of the pairs at 5.26 Å and none at 7.44 Å) lies 53 meV per Mn higher. An order that turns over less often, as with two layers up and two down, or unevenly, as with one spin in four, lies closer to parallel spins, at +19.9 meV per Mn with the full k-points, but isn't counted as the best other state. At least one more order whose period is longer than the shortest in its direction lies closer too, and isn't counted either. The list leaves out further states, from +47 up.", "The electrons with a U may settle in several states, and this is the lowest that a search found in this cell.", "It is a half-metal, with its gap in the majority spin.", "The crystal comes out as a metal with its U, which suits insulators: a U favours moments, and an order of charges or orbitals that would open a gap can be missed."]}}